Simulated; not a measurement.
{"material": "amorphous SiO₂/largely crystalline HfO₂ with an oxide layer of 75% Ce and 25% Lu", "family": "dipole layers between amorphous silica and largely crystalline hafnia", "design": {"dopant": "Lu", "codopant": "Ce", "share": 75}, "added_cations_1e14_per_cm2": {"Ce": 5.44, "Lu": 1.81}, "method": "Learned potentials made this structure. NEP89 quenched the two films, and PET-MAD relaxed them, and then, with every mass set to 25 u, melted the middle of the stack at 5000 K, held it at 3200 K for 4.5 ps, cooled it to 1400 K in 9 ps and then to 100 K, and relaxed it. r²SCAN at 500 eV (PAW, Γ point, dipole correction) then relaxed it for up to 12 steps, towards 0.12 eV/Å. Atoms tagged 0 stayed where the potentials put them, and those tagged 2 moved as one body. The undoped stacks' and crystalline oxides' values were calculated beforehand in the DFT code, with the same PAW files. A threshold shift is the vacuum step of a blank, which is the same stack with a layer of HfO₂, less this stack's.", "check_against_measurements": "This method missed its check: for six elements, differences between mean shifts were 0.32 V off, where 0.25 was allowed and predicting no change gives 0.44. That supports a large change's direction, and not its size. The other quantities are unchecked. No measured shift was compared for Ce. No measured shift was compared for Lu.", "limits": "There is no silicon channel, gate metal or fixed charge, and the layer was put at the interface by hand. The potentials have no explicit long-range electrostatics. PET-MAD's energies favour large dipoles more than r²SCAN's do, so it probably exaggerates differences between layers. The slab's free faces can set its gap. The melt's height is fixed by an assumed volume for each oxide, which the added thickness mostly repeats.", "note": "This is one small glass. Its step scatters from glass to glass by 0.6 to 1.2 V, depending on the layer, so only the mean of many is a prediction. A state's shares are as the DFT code divides it among the atoms, and another division would give other shares.", "zero_of_the_shifts": "The blank only adds HfO₂ to HfO₂, which should shift nothing, yet its vacuum step lies 0.26 ± 0.05 V from that of the stack with no layer, for an unknown cause. So the zero of these shifts is unsure by about that much, and those from the blank were mostly more negative than the measured ones.", "threshold_shift_of_all_cells_V": {"mean": -0.427, "standard_error": 0.062, "cells": 127, "mean_from_the_stack_with_no_layer": -0.159}, "r2SCAN": {"vacuum_step_hafnia_less_silica_eV": -1.627, "slab_gap_eV": 1.196, "highest_filled_state_shares": {"O": 0.93, "Si": 0.0, "Hf": 0.05, "Ce": 0.02, "Lu": 0.0}, "lowest_empty_state_shares": {"O": 0.04, "Si": 0.0, "Hf": 0.0, "Ce": 0.96, "Lu": 0.0}, "threshold_shift_V": -0.231, "largest_force_left_eV_per_angstrom": 0.112, "dopants": {"Ce": {"effective_coordination_number": 4.94, "oxygen_bond_angstrom": 2.22, "share_of_its_oxygens_on_Si": 0.39, "share_of_its_oxygens_on_Hf": 0.61}, "Lu": {"effective_coordination_number": 4.46, "oxygen_bond_angstrom": 2.18, "share_of_its_oxygens_on_Si": 0.75, "share_of_its_oxygens_on_Hf": 0.0}}, "Si_O_Si_bridges": 40, "oxygens_on_one_Si": 16, "O_O_bonds": 0}, "structure_from_the_learned_potentials": {"cell_angstrom": [10.5, 10.5, 30.0], "elements": "O O Si O Si O O O O O Si Si O O O O O O O Si O O Si O O O O O Si O O O O Si O Si O Si O O Si O O O Si O O O Si O Si Si Si Si Si O O O O O O O O O Si Si Si Si O Si O Si Hf O O O Hf Hf O O O O O O Hf Hf O O O O O O O O O O O O O O O Hf Hf O O Hf Hf O O Hf Hf O O O Hf O O Hf Hf Hf O Hf O O O O O Hf O O Hf Hf O Hf O O O O Hf Hf O O Hf Hf O Ce O Ce O Ce O O Lu Ce O O O O O O O Ce Ce O O Lu O", "tags": "00010011011110000011101100110101000001010110010010111111110011111000000011221221212122212111122122222211211112222122112211212112221121111212111211111111111111111111111", "positions_angstrom": [[3.497, 2.172, 6.491], [4.709, 10.22, 8.818], [0.591, 2.062, 8.853], [7.39, 2.509, 9.467], [2.102, 1.363, 6.501], [1.678, 7.81, 5.393], [0.584, 1.9, 10.506], [10.275, 4.32, 15.899], [9.574, 1.588, 8.509], [8.81, 0.38, 10.604], [6.959, 3.967, 9.946], [8.985, 5.609, 11.635], [5.814, 3.831, 11.048], [1.025, 2.388, 5.836], [9.637, 4.157, 6.584], [4.038, 8.484, 6.045], [7.383, 0.137, 8.46], [5.687, 0.768, 6.651], [5.429, 7.018, 10.583], [5.344, 3.615, 12.615], [9.938, 6.481, 10.671], [10.448, 8.305, 9.126], [4.52, 1.052, 9.802], [8.32, 4.471, 10.691], [1.365, 6.654, 7.774], [8.922, 6.267, 8.204], [7.852, 7.892, 9.86], [2.423, 7.742, 10.042], [2.509, 8.99, 6.151], [6.665, 8.935, 11.943], [2.26, 10.498, 5.626], [4.168, 9.05, 11.158], [4.19, 7.248, 8.422], [8.236, 1.189, 9.328], [9.948, 6.637, 5.858], [6.011, 10.142, 7.792], [7.526, 5.428, 6.164], [4.101, 7.832, 10.001], [5.747, 3.474, 6.566], [0.631, 1.905, 17.082], [4.978, 2.168, 7.105], [4.669, 9.936, 15.813], [9.905, 5.069, 12.82], [4.911, 2.234, 8.748], [9.001, 5.64, 6.713], [6.228, 7.082, 14.7], [5.216, 6.1, 6.526], [1.629, 1.094, 8.05], [10.157, 0.77, 11.402], [0.963, 3.523, 8.213], [6.368, 5.465, 14.526], [9.268, 7.255, 9.417], [5.403, 9.926, 11.844], [4.013, 0.178, 14.537], [2.801, 6.57, 15.765], [7.709, 6.547, 12.076], [5.981, 7.932, 18.543], [4.46, 2.399, 17.399], [6.573, 4.87, 8.619], [2.074, 9.091, 7.704], [5.067, 10.416, 13.32], [5.696, 0.725, 10.917], [6.387, 2.793, 13.615], [8.97, 4.689, 18.52], [6.882, 7.564, 11.13], [6.244, 4.941, 7.012], [4.938, 7.596, 7.054], [1.471, 7.997, 8.699], [6.199, 8.6, 7.326], [1.042, 6.544, 6.175], [1.518, 5.007, 5.891], [0.704, 3.779, 6.61], [0.87, 0.819, 18.83], [1.218, 2.707, 14.041], [6.17, 6.645, 22.792], [9.67, 4.122, 22.602], [6.187, 4.137, 20.527], [7.92, 5.53, 23.084], [7.916, 9.409, 24.538], [7.812, 10.472, 20.996], [6.17, 4.12, 22.6], [7.943, 5.362, 20.918], [2.67, 6.644, 22.793], [7.741, 7.968, 20.272], [4.42, 5.53, 23.084], [0.918, 0.282, 23.07], [7.923, 6.97, 24.604], [2.24, 2.437, 19.445], [9.669, 1.401, 22.784], [6.119, 5.34, 18.913], [2.813, 0.094, 18.774], [9.349, 0.045, 18.784], [4.42, 5.344, 20.931], [4.417, 9.41, 24.542], [4.42, 6.969, 24.607], [9.831, 7.005, 19.066], [6.167, 9.373, 22.588], [4.418, 4.156, 24.553], [9.67, 6.647, 22.782], [4.418, 1.714, 24.598], [9.67, 9.376, 22.586], [6.171, 8.119, 24.174], [4.426, 6.627, 19.174], [4.631, 2.891, 20.361], [2.67, 9.37, 22.588], [9.483, 4.059, 20.429], [7.856, 6.538, 18.78], [1.347, 6.832, 16.581], [3.851, 3.06, 12.57], [0.919, 5.53, 23.083], [9.67, 8.118, 24.169], [0.92, 4.156, 24.555], [0.919, 1.713, 24.6], [9.896, 2.406, 19.314], [2.67, 8.119, 24.175], [2.669, 1.397, 22.782], [0.81, 9.176, 18.606], [4.25, 1.388, 19.089], [9.67, 2.863, 24.182], [6.169, 2.862, 24.18], [1.263, 7.789, 20.698], [9.403, 3.081, 17.263], [7.918, 4.156, 24.556], [3.085, 8.063, 18.742], [2.668, 4.12, 22.599], [4.517, 7.988, 20.717], [7.728, 2.813, 20.65], [4.418, 0.281, 23.068], [0.915, 6.969, 24.604], [6.169, 1.397, 22.786], [7.903, 1.236, 19.381], [2.701, 4.079, 20.42], [7.919, 1.714, 24.602], [2.714, 9.227, 20.404], [0.837, 4.782, 20.863], [4.107, 6.843, 16.767], [0.99, 0.079, 20.865], [0.918, 9.408, 24.54], [1.297, 7.164, 18.597], [7.919, 0.284, 23.069], [6.087, 0.279, 18.992], [8.48, 2.32, 15.583], [6.111, 9.23, 20.426], [2.669, 2.863, 24.178], [2.563, 10.387, 13.849], [5.815, 8.192, 16.36], [2.795, 7.469, 14.436], [9.793, 8.886, 20.346], [2.798, 4.959, 15.498], [6.048, 2.501, 15.898], [5.466, 5.136, 13.229], [7.471, 2.426, 17.813], [2.322, 1.696, 12.376], [9.638, 6.512, 15.356], [3.943, 1.752, 14.925], [4.376, 0.062, 20.92], [3.144, 1.182, 10.524], [9.652, 1.604, 12.67], [0.711, 10.167, 11.864], [10.349, 7.882, 14.121], [7.979, 5.17, 14.529], [9.345, 3.232, 13.913], [2.211, 3.025, 15.791], [2.666, 5.49, 18.964], [8.022, 7.173, 16.878], [1.566, 8.629, 13.154], [5.85, 4.567, 15.802]]}, "structure_after_r2SCAN": {"cell_angstrom": [10.5, 10.5, 30.0], "elements": "O O Si O Si O O O O O Si Si O O O O O O O Si O O Si O O O O O Si O O O O Si O Si O Si O O Si O O O Si O O O Si O Si Si Si Si Si O O O O O O O O O Si Si Si Si O Si O Si Hf O O O Hf Hf O O O O O O Hf Hf O O O O O O O O O O O O O O O Hf Hf O O Hf Hf O O Hf Hf O O O Hf O O Hf Hf Hf O Hf O O O O O Hf O O Hf Hf O Hf O O O O Hf Hf O O Hf Hf O Ce O Ce O Ce O O Lu Ce O O O O O O O Ce Ce O O Lu O", "tags": "00010011011110000011101100110101000001010110010010111111110011111000000011221221212122212111122122222211211112222122112211212112221121111212111211111111111111111111111", "positions_angstrom": [[3.497, 2.172, 6.491], [4.709, 10.22, 8.818], [0.591, 2.062, 8.853], [7.437, 2.535, 9.551], [2.102, 1.363, 6.501], [1.678, 7.81, 5.393], [0.51, 1.981, 10.525], [9.68, 4.607, 15.841], [9.574, 1.588, 8.509], [8.779, 0.351, 10.59], [6.907, 3.986, 9.963], [8.847, 5.745, 11.712], [5.663, 3.862, 10.95], [1.025, 2.388, 5.836], [9.637, 4.157, 6.584], [4.038, 8.484, 6.045], [7.383, 0.137, 8.46], [5.687, 0.768, 6.651], [5.434, 7.128, 10.556], [5.113, 3.787, 12.484], [9.859, 6.49, 10.707], [10.448, 8.305, 9.126], [4.451, 1.066, 9.789], [8.155, 4.546, 10.871], [1.365, 6.654, 7.774], [8.922, 6.267, 8.204], [7.856, 7.963, 9.839], [2.412, 7.763, 10.034], [2.509, 8.99, 6.151], [6.628, 9.1, 11.901], [2.26, 10.498, 5.626], [4.113, 9.105, 11.156], [4.19, 7.248, 8.422], [8.236, 1.189, 9.328], [9.948, 6.637, 5.858], [6.011, 10.142, 7.792], [7.526, 5.428, 6.164], [4.08, 7.886, 9.987], [5.747, 3.474, 6.566], [0.048, 2.275, 17.089], [4.978, 2.168, 7.105], [4.443, 10.256, 15.851], [9.628, 5.262, 13.022], [4.911, 2.234, 8.748], [9.001, 5.64, 6.713], [5.674, 7.31, 14.57], [5.216, 6.1, 6.526], [1.629, 1.094, 8.05], [9.987, 0.953, 11.452], [0.963, 3.523, 8.213], [5.874, 5.707, 14.398], [9.252, 7.271, 9.41], [5.305, 10.009, 11.856], [3.835, 0.345, 14.482], [2.238, 6.731, 15.908], [7.631, 6.748, 12.118], [5.342, 8.35, 18.522], [3.759, 2.672, 17.273], [6.573, 4.87, 8.619], [2.074, 9.091, 7.704], [4.946, 10.485, 13.344], [5.589, 0.823, 10.95], [6.141, 3.045, 13.565], [8.358, 5.096, 18.484], [6.853, 7.726, 11.098], [6.244, 4.941, 7.012], [4.938, 7.596, 7.054], [1.471, 7.997, 8.699], [6.199, 8.6, 7.326], [1.042, 6.544, 6.175], [1.518, 5.007, 5.891], [0.704, 3.779, 6.61], [0.212, 1.216, 18.855], [0.876, 2.744, 14.023], [5.495, 7.096, 22.793], [8.995, 4.573, 22.604], [5.526, 4.588, 20.541], [7.244, 5.981, 23.086], [7.24, 9.86, 24.539], [7.13, 10.925, 20.998], [5.494, 4.572, 22.602], [7.293, 5.814, 20.892], [1.994, 7.096, 22.795], [7.067, 8.416, 20.259], [3.744, 5.982, 23.085], [0.243, 0.733, 23.071], [7.247, 7.421, 24.606], [1.601, 2.85, 19.459], [8.993, 1.853, 22.785], [5.474, 5.766, 18.913], [2.148, 0.501, 18.764], [8.682, 0.479, 18.811], [3.761, 5.781, 20.939], [3.742, 9.861, 24.543], [3.744, 7.42, 24.608], [9.168, 7.423, 19.09], [5.491, 9.824, 22.59], [3.742, 4.607, 24.554], [8.994, 7.099, 22.784], [3.742, 2.165, 24.6], [8.994, 9.827, 22.588], [5.495, 8.571, 24.176], [3.765, 7.046, 19.181], [3.994, 3.352, 20.273], [1.994, 9.822, 22.589], [8.83, 4.502, 20.418], [7.216, 6.943, 18.798], [0.767, 7.094, 16.628], [3.622, 3.247, 12.424], [0.243, 5.981, 23.084], [8.994, 8.569, 24.17], [0.245, 4.607, 24.556], [0.243, 2.165, 24.602], [9.262, 2.833, 19.323], [1.994, 8.57, 24.176], [1.993, 1.848, 22.784], [0.125, 9.578, 18.574], [3.574, 1.808, 19.076], [8.994, 3.315, 24.183], [5.493, 3.314, 24.182], [0.608, 8.218, 20.696], [8.836, 3.45, 17.268], [7.242, 4.607, 24.558], [2.425, 8.484, 18.738], [1.992, 4.572, 22.6], [3.863, 8.445, 20.717], [7.071, 3.267, 20.639], [3.742, 0.732, 23.07], [0.239, 7.42, 24.606], [5.493, 1.848, 22.787], [7.238, 1.678, 19.397], [2.041, 4.505, 20.434], [7.243, 2.165, 24.604], [2.069, 9.648, 20.414], [0.173, 5.21, 20.863], [3.52, 6.992, 16.932], [0.328, 0.51, 20.866], [0.242, 9.86, 24.542], [0.635, 7.586, 18.626], [7.243, 0.735, 23.07], [5.429, 0.748, 18.994], [7.966, 2.54, 15.623], [5.451, 9.679, 20.417], [1.994, 3.314, 24.18], [2.415, 10.452, 13.826], [5.255, 8.299, 16.335], [2.43, 7.65, 14.604], [9.119, 9.311, 20.364], [2.168, 5.142, 15.594], [5.563, 2.774, 15.875], [5.151, 5.342, 13.009], [6.853, 2.861, 17.782], [2.178, 1.792, 12.333], [9.139, 6.715, 15.288], [3.664, 1.943, 14.734], [3.701, 0.525, 20.906], [3.056, 1.188, 10.499], [9.264, 1.887, 12.534], [0.53, 10.421, 12.062], [10.007, 8.07, 14.113], [7.474, 5.4, 14.516], [8.773, 3.386, 13.887], [1.792, 3.106, 15.764], [1.998, 5.916, 19.01], [7.369, 7.448, 16.839], [1.298, 8.74, 13.206], [5.24, 4.822, 15.626]]}, "run_times": ["melt and quench of 2 cells with the learned potential PET-MAD, 64 runs (167 atoms): 2,022 to 11,481 s each on 4 vCPUs (AMD EPYC, Intel Xeon).", "r²SCAN relaxation, 128 runs (167 atoms): 419 to 11,751 s each on 16 vCPUs (AMD EPYC, Intel Xeon).", "HSE06 single point, 4 runs (167 atoms): 603 to 1,278 s each on 16 vCPUs (AMD EPYC, Intel Xeon)."]}